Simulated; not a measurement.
{"formula": "Nb4Zn", "space_group": "C2/m", "property": "orbital make-up of the electronic states", "method": {"name": "r²SCAN, with Löwdin's projections of the states", "program": "our DFT code", "known_error": "In our tests on 61 crystals, our DFT code and VASP agreed within 0.05 eV on a centre and 1 point on a share nine times in ten, but another choice of orbitals often changes a share by 10 to 60% of itself, and typically moves a centre by 0.1 eV, or by 0.3 for an early metal's d and 0.7 for a metal's p."}, "notes": ["Our DFT code projects the states on free atoms' orbitals, made orthogonal by Löwdin's method, and our own script averages over energy, so counts and shares are approximate.", "A shell's centre is the mean energy of the middle 80% of its filled states, over all its element's atoms, and its marks are the means around their 10% and 90% points. Its count includes its share of the bonds, so a formally empty shell has one too.", "In our tests against measurement (in arXiv:1505.05245 and arXiv:2007.11150), r²SCAN put the d states of Zn and Cd 1.6 to 3.2 eV too high.", "Energies are from the Fermi level, and states are counted down to −17 eV. A shell may have gaps between its marks, so its centre is a mean and needn't be a level. Weight in a distant band can pull a mark far out, and the centre too.", "Densities of states are of both spins, and are converged to about 5%, except beside narrow peaks and in dips. Those at the Fermi level are averaged over about 0.1 eV, so beside a steep edge they take in its tail.", "The rest of the states lies in shells that aren't named, such as most elements' outer s, or in no orbital, as between the atoms. Most metals' empty p shells aren't projected on, so their neighbours' counts and shares take in part of that weight."], "values": {"filled_shells": {"Nb 4d": {"electrons_per_atom": 4.3, "centre_eV": -1.8, "lower_mark_eV": -3.5, "upper_mark_eV": -0.4}, "Zn 3d": {"electrons_per_atom": 9.9, "centre_eV": -7.14, "lower_mark_eV": -7.4, "upper_mark_eV": -6.9}}, "states_at_the_fermi_level_per_eV_per_atom": 0.96, "mean_states_per_eV_per_atom_in_ranges_from_the_fermi_level": {"−1.5 to 0 eV": 1.14, "−0.3 to 0 eV": 0.99, "0 to 0.3 eV": 0.88, "0 to 1.5 eV": 0.63}, "shares_at_the_fermi_level_percent": {"Nb 4d": 84, "Zn 3d": 1, "the rest": 15}, "states_at_the_fermi_level_per_eV_per_atom_of_its_element": {"Nb 4d": 1.01, "Zn 3d": 0.026}}, "structure": {"cell": {"a": 13.612, "b": 4.718, "c": 2.726, "beta": 97.06}, "sites": [["Nb", "4i", 0.2021, 0, 0.8157], ["Nb", "4i", 0.4015, 0, 0.5961], ["Zn", "2a", 0, 0, 0]], "relaxed_in": "r²SCAN", "starting_structure": "a calculated one from the Alexandria database"}, "ground_state": {"method": "r²SCAN", "program": "our DFT code", "energy_above_hull_meV_per_atom": 100, "magnetic_order": "none"}, "notes_on_the_results": {"notes": ["Within 1.5 eV of the Fermi level the density of states, per eV and atom and averaged over about 0.1 eV, is highest (1.30) at −1.20 eV. Within 1.5 eV of the Fermi level it is lowest (0.42) at +0.95 eV."]}, "run_times": {"this_property": ["Our DFT code, r²SCAN single point with density of states (5 atoms, 832 k-points, 5,400-point k-mesh for the density of states): 37 s on 16 vCPUs (Intel Xeon)."]}}